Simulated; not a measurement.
{"what": "The least recoil energy that knocks Cl off a surface, as in sputtering and in the ion step of plasma atomic layer etching", "surface": "bare Si(100), with buckled dimers (p(2×2)), then modified (added Cl: 10 in the cell, or 8.5 per nm²)", "kick": "It's given to the Cl atom, along the outward normal.", "series": "Other records change the material, its ending, the modifier, its coverage, the kicked atoms or the angle.", "method": "Born–Oppenheimer molecular dynamics in plane-wave PAW DFT, with r²SCAN in VASP, a cutoff of 400 eV and no dipole correction. It has a shifted 2×2 mesh, Gaussian smearing of 0.08 eV, whose free energy it follows, and the PAW files Cl, H and Si.", "search": "The kicked atoms are given one common velocity, and the rest start still, at 0 K. Velocity Verlet moves them on VASP's forces, with no thermostat and a time step that keeps each move under about 0.1 Å. As bonds stretch, the electrons are solved again from spin-polarised starts, and a lower state is taken. A trial near the threshold then goes back to about where that state became the lower. The energy that it still gains is added to the outward motion of the kicked atoms and their ligands. A trial ends once the leading atom has turned back, or has come clear, with whatever it carries, by 2.5 Å more than the covalent radii's sum and at least 4 Å, or by 0.8 Å less once it's over the whole slab and pulled by under 0.2 eV/Å. One that does neither in 1.6 ps or 700 steps, or that nears the slab's next image, counts as not leaving. One that is clear counts as leaving if it has energy to spare. That is its kinetic energy along the normal, less the binding that remains and the numerical drift of the total energy, of which a hot molecule, or one with atoms that weren't kicked, is charged only its rise's share. The binding comes from the slab and the fragment calculated apart, each neutral and as it stands. Kicks are tried until one that takes it off and one that doesn't lie within 6%. That assumes that a stronger kick never does less, which can fail where the atom runs into others or can take them with it. Where that seemed likely, a weaker kick was tried too.", "limits": "This is one site and one direction, and counts only the first flight. What leaves is taken to be neutral, and the electrons stay in their lowest state that was found. Their total spin is free to change, which a real flight may be too quick for, and would then cost more. There are no vibrations, which would spread the threshold, and no spin–orbit coupling, which would lower it for a heavy open-shell atom. It isn't the ion energy at which sputtering begins, since an ion passes on only part of its energy, and that has to be turned outwards.", "check_against_measurements": "Three thresholds in r²SCAN were checked against electron-beam damage. A threshold's largest part is the energy to free an atom, which was checked by 24 elements' cohesive energies, without zero-point or spin–orbit terms. In r²SCAN those are a mean of 0.36 eV (6%) off, and the differences between elements 0.51 eV (25%), of which 94% have the right sign. The three thresholds meet the marks that were set beforehand, but those differences miss theirs, of 20%, so a comparison between elemental solids is rough. Its bonds to other elements weren't checked.", "slab": "Cl₁₀H₁₆Si₅₆, over 118 Å². The slab was cut from the bulk crystal, with 7 atomic layers and an H-capped back. The lowest 2 layers and their H are held. Of the surface before its modification: The p(2×2) buckling stands in for the real face's closely related c(4×2). The modified layer is the lowest, in r²SCAN+rVV10 in our DFT code, of those that learned potentials proposed after 7,504 trial structures. A plasma leaves a layer that is less ordered, and often thicker. Its lattice is r²SCAN+rVV10's, from our DFT code. Its free atoms were relaxed in r²SCAN in VASP, to a largest force of 0.04 eV/Å.", "threshold_in_r²SCAN": {"eV": 4.3, "between_eV": [4.274, 4.509], "found": "where the spare energy vanishes, by interpolation", "the_Cl_leaves_just_above_it_as": "Cl₃Si"}, "the_kicked_atoms": {"about": "In r²SCAN, before the kick. Bonds are judged by distance, up to 1.25 times the covalent radii's sum, but none is counted between a compound's cations, and only one for an H on a non-metal. Bader's charges scatter by about 0.1 e between like atoms, and divide a bond between the host's own atoms unreliably.", "kicked_mass_Da": 35.5, "depth_of_the_Cl_under_the_highest_atom_Å": 0.0, "bonds_to_the_rest_Å": {"Cl–Si": [2.03]}, "Bader_charges_e": {"the_kicked_Cl": -0.73, "mean_of_the_atoms_that_hold_it": {"Si": 2.02}}, "the_slab's_gap_on_these_k_points_eV": 1.01}, "frozen_removal_energy": {"about": "The energy to take the kicked atoms far away with every atom frozen, theirs and the slab's, as single points on the r²SCAN structure. The slab and the free atoms are each neutral, and each the lowest that a few starting spins led to. The other methods start from r²SCAN's electronic states, and only rVV10 has long-range dispersion. Nothing relaxes, so it's more than a desorption energy.", "eV": {"r²SCAN": 4.36, "r²SCAN+rVV10": 4.46, "PBEsol": 4.62, "RPBE": 4.03, "HSE06": 4.35}, "the_methods": "agree that it costs energy", "spread_eV": 0.59, "spread_%_of_r²SCAN's": 13.5, "moments_in_r²SCAN_μB": {"free Cl": 1, "the slab that is left": 1.0}}, "trials_in_r²SCAN": [{"kick_eV": 3.64, "outcome": "the Cl turned back", "after_fs": 142, "steps_calculated": 42, "highest_rise_Å": 1.84, "gained_by_changes_of_spin_state_eV": 0.01, "drift_of_the_total_energy_%_of_the_kick": 3.0}, {"kick_eV": 4.051, "outcome": "the Cl turned back", "after_fs": 162, "steps_calculated": 48, "highest_rise_Å": 2.04, "gained_by_changes_of_spin_state_eV": 0.03, "drift_of_the_total_energy_%_of_the_kick": 3.2}, {"kick_eV": 4.274, "outcome": "Cl₃Si comes clear, but would fall back", "after_fs": 411, "steps_calculated": 114, "highest_rise_Å": 3.39, "binding_that_remains_eV": 0.06, "spare_eV": -0.02, "gained_by_changes_of_spin_state_eV": 0.01, "drift_of_the_total_energy_%_of_the_kick": 6.4}, {"kick_eV": 4.509, "outcome": "Cl₃Si leaves", "after_fs": 330, "steps_calculated": 95, "highest_rise_Å": 3.55, "binding_that_remains_eV": 0.07, "spare_eV": 0.1, "gained_by_changes_of_spin_state_eV": 0.01, "drift_of_the_total_energy_%_of_the_kick": 4.9}, {"kick_eV": 5.229, "outcome": "Cl₃Si leaves", "after_fs": 239, "steps_calculated": 80, "highest_rise_Å": 3.23, "binding_that_remains_eV": 0.11, "spare_eV": 0.34, "gained_by_changes_of_spin_state_eV": 0.01, "drift_of_the_total_energy_%_of_the_kick": 3.2}, {"kick_eV": 6.067, "outcome": "Cl₃Si leaves", "after_fs": 239, "steps_calculated": 81, "highest_rise_Å": 3.39, "kinetic_energy_along_the_normal_eV": 0.61, "binding_that_remains_eV": 0.07, "spare_eV": 0.48, "gained_by_changes_of_spin_state_eV": 0.01, "drift_of_the_total_energy_%_of_the_kick": 2.3}, {"kick_eV": 6.401, "outcome": "Cl₃Si leaves", "after_fs": 204, "steps_calculated": 78, "highest_rise_Å": 3.68, "kinetic_energy_along_the_normal_eV": 0.54, "binding_that_remains_eV": 0.1, "spare_eV": 0.41, "gained_by_changes_of_spin_state_eV": 0.03, "drift_of_the_total_energy_%_of_the_kick": 0.8}], "the_slowest_flight_that_left": {"about": "In r²SCAN, after the kick of 4.509 eV. The rise, the kinetic energy and the pull are along the normal, for the centre of mass of the kicked atoms with any ligands that hung on them, less any that have broken away. Their moment is that within the PAW spheres, which hold only part of it.", "columns": ["fs", "rise_Å", "kinetic_energy_eV", "the_cell's_potential_energy_eV", "pull_back_eV_per_Å", "moment_μB"], "rows": [[10.49, 0.5, 3.8, 0.65, 2.28, 0.0], [23.27, 1.03, 2.48, 1.61, 2.64, 0.0], [39.39, 1.53, 1.16, 2.4, 2.66, 0.0], [105.2, 2.02, 0.32, 2.88, -1.06, 0.06], [176.65, 2.52, 3.23, 0.15, 0.05], [243.97, 3.03, 2.94, 0.55, 0.1], [306.46, 3.5, 0.1, 3.13, 2.09, 0.12]], "hardest_pull_eV_per_Å": 2.81, "at_a_rise_of_Å": 1.9, "as_Cl₃Si_comes_clear": {"angle_from_the_normal_deg": 20, "kinetic_energy_of_its_sideways_motion_eV": 0.04, "kinetic_energy_of_its_rotation_and_vibration_eV": 0.77, "kinetic_energy_of_the_slab_eV": 0.2, "largest_move_of_an_atom_of_the_slab_Å": 0.86}}, "least_energy_of_a_particle_that_could_give_the_kick": {"about": "By the kinematics of one elastic head-on collision, from the r²SCAN threshold. They hold only for one direct hit from behind the atom, as by an electron that has crossed a thin foil, and aren't thresholds for a plasma's ions.", "an_ion_eV": {"He": 11.8, "Ne": 4.66, "Ar": 4.32, "Kr": 5.15, "Xe": 6.43}, "an_electron_keV": 65.4}, "tests_of_the_method": {"The frozen removal energy in r²SCAN on a Γ-centred 3×3 mesh": {"eV": 4.36, "difference_eV": 0.0, "difference_%": 0.0}, "The frozen removal energy in r²SCAN with harder or semicore PAW files at 600 eV": {"eV": 4.4, "difference_eV": 0.04, "difference_%": 1.0}}, "structure": {"about": "In Å, with atoms counted from 0.", "cell": [[10.872, 0.0, 0.0], [0.0, 10.872, 0.0], [0.0, 0.0, 26.6]], "symbols": ["Si", "Si", "Si", "Si", "Si", "Si", "Si", "Si", "Si", "Si", "Si", "Si", "Si", "Si", "Si", "Si", "H", "H", "H", "H", "H", "H", "H", "H", "H", "H", "H", "H", "H", "H", "H", "H", "Si", "Si", "Si", "Si", "Si", "Si", "Si", "Si", "Si", "Si", "Si", "Si", "Si", "Si", "Si", "Si", "Si", "Si", "Si", "Si", "Si", "Si", "Si", "Si", "Si", "Si", "Si", "Si", "Si", "Si", "Si", "Si", "Si", "Si", "Si", "Si", "Si", "Si", "Si", "Si", "Cl", "Cl", "Cl", "Cl", "Cl", "Cl", "Cl", "Cl", "Cl", "Cl"], "positions": [[5.436, 5.436, 2.928], [8.154, 8.154, 2.928], [5.436, 0.0, 2.928], [8.154, 2.718, 2.928], [0.0, 5.436, 2.928], [2.718, 8.154, 2.928], [0.0, 0.0, 2.928], [2.718, 2.718, 2.928], [9.513, 6.795, 4.287], [1.359, 9.513, 4.287], [9.513, 1.359, 4.287], [1.359, 4.077, 4.287], [4.077, 6.795, 4.287], [6.795, 9.513, 4.287], [4.077, 1.359, 4.287], [6.795, 4.077, 4.287], [4.622, 4.638, 2.007], [6.25, 6.233, 2.007], [7.356, 7.339, 2.007], [8.951, 8.968, 2.007], [4.644, 10.056, 2.0], [6.227, 0.815, 2.0], [7.338, 1.927, 2.0], [8.969, 3.509, 2.0], [0.791, 6.251, 2.0], [10.08, 4.62, 2.0], [3.533, 8.945, 2.0], [1.903, 7.362, 2.0], [0.814, 0.798, 2.007], [10.057, 10.074, 2.007], [1.92, 1.904, 2.007], [3.515, 3.532, 2.007], [8.183, 5.405, 5.632], [0.008, 8.14, 5.642], [8.13, 0.012, 5.668], [10.876, 2.712, 5.639], [2.709, 5.447, 5.665], [5.384, 8.213, 5.625], [2.731, 10.858, 5.644], [5.46, 2.702, 5.641], [1.339, 6.806, 7.063], [4.062, 9.551, 7.093], [1.372, 1.34, 6.966], [4.114, 4.073, 6.961], [6.779, 6.825, 6.838], [9.499, 9.485, 6.968], [6.781, 1.379, 7.088], [9.533, 4.037, 7.04], [-0.028, 5.42, 8.431], [2.682, 8.18, 8.454], [-0.012, -0.023, 8.29], [2.769, 2.692, 8.284], [5.517, 5.488, 8.228], [8.107, 8.076, 8.258], [5.413, 10.927, 8.509], [8.162, 2.733, 8.476], [4.136, 6.75, 9.637], [6.846, 9.462, 9.688], [4.064, 1.501, 9.878], [6.999, 4.411, 9.688], [9.171, 6.534, 9.686], [1.218, 9.502, 9.782], [9.548, 1.278, 9.76], [1.441, 4.027, 9.664], [3.22, 4.999, 10.883], [5.547, 8.029, 10.997], [2.113, 0.526, 11.007], [5.097, 3.451, 10.98], [5.782, 3.12, 13.214], [10.207, 8.408, 10.905], [8.658, 10.277, 10.933], [0.479, 2.281, 10.89], [8.214, 10.63, 12.908], [7.815, 3.282, 13.177], [0.114, 2.941, 12.807], [2.093, 0.201, 13.045], [5.114, 4.487, 14.563], [5.262, 1.287, 13.917], [2.565, 5.711, 12.7], [10.679, 7.991, 12.863], [4.385, -1.741, 12.266], [6.73, 6.869, 12.23]], "held_atoms": [0, 1, 2, 3, 4, 5, 6, 7, 8, 9, 10, 11, 12, 13, 14, 15, 16, 17, 18, 19, 20, 21, 22, 23, 24, 25, 26, 27, 28, 29, 30, 31], "kicked_atoms": [76], "direction_of_the_kick": [0, 0, 1], "moves_of_over_0.2_Å_by_the_end_of_the_trial_at_4.509_eV": {"Si 67": [-0.09, -0.09, -0.38], "Si 68": [0.38, -0.4, 2.99], "Cl 72": [-0.18, 0.32, -0.15], "Cl 73": [-0.5, 1.11, 2.77], "Cl 74": [-0.45, -0.02, -0.18], "Cl 75": [0.1, 0.18, 0.01], "Cl 76": [1.7, -2.82, 3.51], "Cl 77": [0.03, 0.25, 0.95], "Cl 78": [0.55, -0.64, 0.16], "Cl 80": [0.12, 0.19, 0.0]}}, "run_times": ["r²SCAN relaxation in VASP (82 atoms): 289 s on 32 vCPUs (AMD EPYC).", "single point in VASP (r²SCAN), 11 runs (78 to 82 atoms): 61 to 612 s each on 32 vCPUs (AMD EPYC, Intel Xeon).", "single points of a free atom or molecule in VASP, in several spin states (r²SCAN), 7 runs (1 to 4 atoms): 31 to 69 s each on 16 vCPUs (AMD EPYC, Intel Xeon).", "a leg of a r²SCAN trajectory in VASP, 18 runs (82 atoms): 1,058 to 4,876 s each on 32 vCPUs (AMD EPYC, Intel Xeon).", "single points in VASP (r²SCAN, r²SCAN+rVV10, PBEsol, RPBE), 2 runs (81 to 82 atoms): 165 to 326 s each on 32 vCPUs (AMD EPYC).", "single points of a free atom or molecule in VASP, in several spin states (r²SCAN, r²SCAN+rVV10, PBEsol, RPBE) (1 atoms): 41 s on 16 vCPUs (AMD EPYC).", "r²SCAN single point in VASP, with Bader's charges by critic2 (82 atoms): 112 s on 32 vCPUs (Intel Xeon).", "single points in VASP (r²SCAN, HSE06), 2 runs (81 to 82 atoms): 733 to 1,806 s each on 32 vCPUs (AMD EPYC).", "single points of a free atom or molecule in VASP, in several spin states (r²SCAN, HSE06) (1 atoms): 42 s on 16 vCPUs (Intel Xeon)."]}